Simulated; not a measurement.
{"material": "amorphous SiO₂/largely crystalline HfO₂ with an oxide layer of 75% Sr and 25% In", "family": "dipole layers between amorphous silica and largely crystalline hafnia", "design": {"dopant": "Sr", "codopant": "In", "share": 25}, "added_cations_1e14_per_cm2": {"In": 1.81, "Sr": 5.44}, "method": "Learned potentials made this structure. NEP89 quenched the two films, and PET-MAD relaxed them, and then, with every mass set to 25 u, melted the middle of the stack at 5000 K, held it at 3200 K for 4.5 ps, cooled it to 1400 K in 9 ps and then to 100 K, and relaxed it. r²SCAN at 500 eV (PAW, Γ point, dipole correction) then relaxed it for up to 12 steps, towards 0.12 eV/Å. Atoms tagged 0 stayed where the potentials put them, and those tagged 2 moved as one body. The undoped stacks' and crystalline oxides' values were calculated beforehand in the DFT code, with the same PAW files. A threshold shift is the vacuum step of a blank, which is the same stack with a layer of HfO₂, less this stack's.", "check_against_measurements": "This method missed its check: for six elements, differences between mean shifts were 0.32 V off, where 0.25 was allowed and predicting no change gives 0.44. That supports a large change's direction, and not its size. The other quantities are unchecked. No measured shift was compared for In. Measured with Sr alone, in other stacks: the most negative of five caps of unknown dose (Kirsch et al., Applied Physics Letters, 2008), whose shifts were 0.25 to 0.6 V in size (Sivasubramani et al., VLSI Symposium 2007).", "limits": "There is no silicon channel, gate metal or fixed charge, and the layer was put at the interface by hand. The potentials have no explicit long-range electrostatics. PET-MAD's energies favour large dipoles more than r²SCAN's do, so it probably exaggerates differences between layers. The slab's free faces can set its gap. The melt's height is fixed by an assumed volume for each oxide, which the added thickness mostly repeats.", "note": "This is one small glass. Its step scatters from glass to glass by 0.6 to 1.2 V, depending on the layer, so only the mean of many is a prediction. A state's shares are as the DFT code divides it among the atoms, and another division would give other shares.", "zero_of_the_shifts": "The blank only adds HfO₂ to HfO₂, which should shift nothing, yet its vacuum step lies 0.26 ± 0.05 V from that of the stack with no layer, for an unknown cause. So the zero of these shifts is unsure by about that much, and those from the blank were mostly more negative than the measured ones.", "threshold_shift_of_all_cells_V": {"mean": -1.067, "standard_error": 0.08, "cells": 127, "mean_from_the_stack_with_no_layer": -0.805}, "r2SCAN": {"vacuum_step_hafnia_less_silica_eV": 0.39, "slab_gap_eV": 3.112, "highest_filled_state_shares": {"O": 0.95, "Si": 0.0, "Hf": 0.05, "Sr": 0.0, "In": 0.0}, "lowest_empty_state_shares": {"O": 0.58, "Si": 0.08, "Hf": 0.01, "Sr": 0.1, "In": 0.23}, "threshold_shift_V": -1.444, "largest_force_left_eV_per_angstrom": 0.726, "dopants": {"In": {"effective_coordination_number": 4.74, "oxygen_bond_angstrom": 2.121, "share_of_its_oxygens_on_Si": 0.38, "share_of_its_oxygens_on_Hf": 0.38}, "Sr": {"effective_coordination_number": 4.85, "oxygen_bond_angstrom": 2.518, "share_of_its_oxygens_on_Si": 0.43, "share_of_its_oxygens_on_Hf": 0.52}}, "Si_O_Si_bridges": 44, "oxygens_on_one_Si": 8, "O_O_bonds": 0}, "structure_from_the_learned_potentials": {"cell_angstrom": [10.5, 10.5, 29.0], "elements": "O Si O O O Si Si Si Si O O Si O O Si O O Si O O O Si O O O O O Si Si Si O O O O O Si O Si O Si O O O Si Si O O O Si Si O O Si O Si O O O O O O Si O O Si O O O O O O Si Hf O O Hf O Hf O Hf O O Hf O Hf O O O O O Hf Hf Hf O O Hf O O O Hf O Hf O Hf O O O O Hf Hf Hf Hf O Hf O O O Hf O O O O O Hf O Hf O O O O Hf O O O O Hf O O O O O Hf O O Sr O O O O Sr O O Sr Sr Sr O In In O Sr O", "tags": "00010110100001111010110111100011010001011100000110011110100001100101011122221121112222111111222122112222111122111222211221212211111221112122221111111111111111111", "positions_angstrom": [[9.705, 2.914, 5.259], [5.353, 4.503, 6.67], [2.316, 9.972, 5.784], [6.188, 3.404, 10.537], [0.91, 6.389, 7.599], [10.491, 7.992, 10.589], [5.707, 8.98, 11.052], [0.956, 6.766, 6.0], [3.82, 7.458, 12.78], [6.154, 0.969, 7.865], [7.594, 1.298, 5.697], [10.492, 2.656, 8.409], [0.578, 3.699, 7.314], [6.975, 8.42, 10.203], [4.748, 2.471, 11.207], [1.315, 7.336, 9.885], [2.092, 10.414, 10.503], [9.18, 1.547, 6.035], [5.271, 10.129, 10.077], [6.654, 5.392, 6.29], [1.268, 4.214, 11.856], [2.05, 0.822, 11.884], [1.204, 1.643, 8.787], [0.625, 1.683, 11.738], [5.97, 9.155, 15.184], [5.742, 1.894, 12.405], [9.265, 3.567, 12.22], [7.882, 5.614, 7.296], [3.874, 9.891, 6.32], [2.011, 6.292, 8.785], [2.968, 8.321, 13.852], [6.68, 5.976, 10.181], [5.508, 2.968, 6.153], [2.97, 6.113, 12.4], [10.183, 0.298, 5.686], [0.75, 9.684, 6.249], [4.953, 0.424, 5.617], [7.676, 7.15, 9.556], [9.308, 1.839, 7.634], [2.685, 4.846, 11.355], [0.605, 8.807, 14.937], [4.009, 3.971, 11.597], [0.666, 5.363, 5.177], [6.073, 1.426, 6.299], [3.725, 6.947, 6.482], [9.153, 5.271, 6.451], [5.13, 4.514, 8.291], [2.464, 5.078, 9.753], [0.076, 3.182, 11.394], [10.303, 4.247, 5.992], [4.221, 5.457, 6.025], [10.138, 3.349, 9.824], [0.973, 0.002, 9.294], [2.62, 10.124, 15.969], [6.329, 4.513, 9.426], [3.804, 10.355, 7.884], [10.29, 9.59, 10.115], [2.442, 7.147, 5.546], [4.506, 8.368, 6.245], [0.769, 9.697, 7.882], [0.193, 8.203, 5.783], [6.351, 8.4, 13.866], [6.331, 9.344, 12.504], [7.91, 7.113, 7.946], [4.909, 0.551, 8.834], [4.356, 8.114, 11.388], [7.689, 4.542, 8.517], [4.414, 1.87, 9.667], [3.37, 6.848, 8.079], [3.374, 1.667, 11.986], [9.173, 7.033, 10.155], [2.026, 9.489, 14.6], [0.907, 6.488, 23.384], [0.899, 2.486, 21.816], [0.907, 5.011, 22.0], [4.405, 1.234, 23.397], [9.69, 6.376, 19.893], [2.692, 10.093, 18.118], [2.657, 5.338, 23.817], [0.917, 2.212, 19.678], [4.397, 3.541, 18.238], [6.136, 6.371, 19.889], [6.155, 3.897, 22.29], [6.157, 0.086, 23.823], [0.904, 1.231, 23.396], [7.903, 10.265, 22.002], [7.924, 3.484, 18.085], [6.212, 3.595, 20.14], [2.693, 8.877, 20.005], [2.635, 3.559, 20.124], [6.11, 4.801, 18.476], [4.335, 2.168, 19.679], [7.906, 6.487, 23.387], [4.402, 7.735, 21.809], [0.905, 10.266, 21.995], [9.658, 4.896, 18.422], [2.654, 2.528, 23.771], [7.9, 2.487, 21.811], [0.864, 8.848, 18.131], [9.652, 10.14, 18.538], [6.158, 7.777, 23.764], [7.904, 1.236, 23.395], [4.406, 10.262, 22.008], [2.655, 3.896, 22.295], [9.614, 3.626, 20.107], [7.812, 7.712, 13.939], [4.475, 0.766, 18.104], [2.548, 4.678, 16.174], [6.155, 9.149, 22.292], [9.654, 9.152, 22.281], [7.915, 2.216, 19.685], [2.721, 4.828, 18.227], [9.679, 1.07, 19.969], [4.406, 6.482, 23.392], [2.649, 7.78, 23.762], [9.648, 2.532, 23.773], [7.901, 7.737, 21.802], [0.96, 7.476, 19.635], [2.66, 6.314, 19.791], [9.656, 5.342, 23.814], [4.404, 5.011, 22.001], [8.614, 2.056, 14.74], [9.656, 7.782, 23.752], [4.363, 7.463, 19.651], [4.402, 2.483, 21.812], [2.654, 9.148, 22.287], [0.72, 0.884, 17.898], [0.902, 3.553, 18.19], [6.174, 4.785, 16.397], [6.155, 8.906, 20.164], [7.917, 7.434, 19.701], [9.656, 0.088, 23.812], [6.156, 5.336, 23.815], [7.836, 8.756, 18.129], [9.633, 8.896, 20.134], [6.155, 10.169, 18.58], [2.651, 0.085, 23.816], [4.458, 6.082, 18.036], [7.905, 5.014, 21.999], [0.908, 7.736, 21.798], [6.152, 2.528, 23.766], [9.653, 3.899, 22.296], [6.15, 1.101, 19.991], [4.532, 8.77, 18.079], [0.686, 2.615, 16.01], [7.913, 0.748, 18.164], [2.579, 1.027, 19.664], [5.223, 7.095, 13.594], [7.897, 6.031, 18.146], [6.303, 7.345, 16.602], [9.738, 4.673, 16.266], [7.045, 4.4, 13.861], [8.387, 5.902, 12.444], [0.894, 6.496, 15.715], [9.447, 9.576, 13.47], [1.748, 0.06, 13.332], [7.546, 2.586, 12.995], [7.902, 3.789, 15.773], [0.88, 6.096, 18.042], [4.663, 4.516, 14.542], [10.396, 7.858, 12.172]]}, "structure_after_r2SCAN": {"cell_angstrom": [10.5, 10.5, 29.0], "elements": "O Si O O O Si Si Si Si O O Si O O Si O O Si O O O Si O O O O O Si Si Si O O O O O Si O Si O Si O O O Si Si O O O Si Si O O Si O Si O O O O O O Si O O Si O O O O O O Si Hf O O Hf O Hf O Hf O O Hf O Hf O O O O O Hf Hf Hf O O Hf O O O Hf O Hf O Hf O O O O Hf Hf Hf Hf O Hf O O O Hf O O O O O Hf O Hf O O O O Hf O O O O Hf O O O O O Hf O O Sr O O O O Sr O O Sr Sr Sr O In In O Sr O", "tags": "00010110100001111010110111100011010001011100000110011110100001100101011122221121112222111111222122112222111122111222211221212211111221112122221111111111111111111", "positions_angstrom": [[9.705, 2.914, 5.259], [5.353, 4.503, 6.67], [2.316, 9.972, 5.784], [6.396, 3.266, 10.424], [0.91, 6.389, 7.599], [10.484, 7.978, 10.543], [5.799, 8.986, 11.062], [0.956, 6.766, 6.0], [3.779, 7.438, 12.564], [6.154, 0.969, 7.865], [7.594, 1.298, 5.697], [10.492, 2.656, 8.409], [0.578, 3.699, 7.314], [7.189, 8.366, 10.454], [4.416, 2.269, 11.28], [1.366, 7.356, 9.892], [2.051, 10.391, 10.481], [9.18, 1.547, 6.035], [5.462, 10.066, 9.957], [6.654, 5.392, 6.29], [1.349, 4.148, 11.825], [1.778, 0.759, 11.844], [1.204, 1.643, 8.787], [0.457, 1.691, 11.58], [6.182, 9.205, 15.322], [5.488, 1.869, 12.394], [9.319, 3.772, 12.128], [7.882, 5.614, 7.296], [3.874, 9.891, 6.32], [2.011, 6.292, 8.785], [2.536, 8.241, 13.166], [6.665, 5.974, 10.153], [5.508, 2.968, 6.153], [3.096, 6.027, 12.183], [10.183, 0.298, 5.686], [0.75, 9.684, 6.249], [4.953, 0.424, 5.617], [7.723, 7.12, 9.571], [9.308, 1.839, 7.634], [2.718, 4.782, 11.232], [0.362, 8.6, 14.745], [4.009, 3.859, 11.322], [0.666, 5.363, 5.177], [6.073, 1.426, 6.299], [3.725, 6.947, 6.482], [9.153, 5.271, 6.451], [5.13, 4.514, 8.291], [2.392, 5.001, 9.65], [0.071, 3.259, 11.323], [10.303, 4.247, 5.992], [4.221, 5.457, 6.025], [10.137, 3.428, 9.76], [0.939, -0.001, 9.274], [2.756, 9.696, 15.384], [6.354, 4.49, 9.424], [3.804, 10.355, 7.884], [10.256, 9.579, 10.06], [2.442, 7.147, 5.546], [4.506, 8.368, 6.245], [0.769, 9.697, 7.882], [0.193, 8.203, 5.783], [6.192, 8.556, 13.892], [6.137, 9.531, 12.554], [7.91, 7.113, 7.946], [4.909, 0.551, 8.834], [4.518, 8.002, 11.223], [7.689, 4.542, 8.517], [4.291, 1.761, 9.72], [3.37, 6.848, 8.079], [3.071, 1.654, 12.097], [9.268, 6.935, 10.016], [1.749, 9.206, 14.246], [1.12, 5.594, 22.568], [1.112, 1.592, 21.0], [1.12, 4.117, 21.184], [4.618, 0.34, 22.58], [9.876, 5.519, 19.102], [2.923, 9.267, 17.46], [2.87, 4.443, 23.0], [1.087, 1.323, 18.897], [4.573, 2.644, 17.384], [6.351, 5.501, 19.19], [6.368, 3.003, 21.474], [6.37, -0.808, 23.006], [1.117, 0.337, 22.58], [8.116, 9.37, 21.186], [8.228, 2.635, 17.318], [6.391, 2.655, 19.352], [2.907, 8.014, 19.267], [2.87, 2.708, 19.317], [6.32, 3.949, 17.838], [4.586, 1.275, 18.869], [8.119, 5.593, 22.57], [4.615, 6.84, 20.992], [1.118, 9.372, 21.178], [9.867, 4.056, 17.704], [2.867, 1.634, 22.954], [8.114, 1.593, 20.994], [1.152, 7.986, 17.345], [9.886, 9.257, 17.669], [6.371, 6.883, 22.948], [8.118, 0.341, 22.578], [4.619, 9.368, 21.191], [2.868, 3.001, 21.478], [9.839, 2.734, 19.332], [7.555, 7.713, 13.762], [4.639, -0.064, 17.302], [2.681, 3.766, 15.484], [6.368, 8.255, 21.476], [9.867, 8.258, 21.464], [8.151, 1.282, 18.85], [2.899, 3.982, 17.596], [9.864, 0.152, 19.17], [4.619, 5.588, 22.575], [2.862, 6.886, 22.945], [9.861, 1.637, 22.956], [8.114, 6.843, 20.985], [1.166, 6.633, 18.867], [2.877, 5.469, 19.064], [9.869, 4.448, 22.998], [4.618, 4.117, 21.185], [8.35, 1.603, 13.734], [9.869, 6.888, 22.935], [4.599, 6.63, 18.862], [4.615, 1.589, 20.995], [2.867, 8.254, 21.47], [0.896, 0.095, 17.161], [1.091, 2.747, 17.474], [6.343, 3.787, 15.823], [6.361, 8.035, 19.237], [8.094, 6.619, 18.864], [9.87, -0.807, 22.996], [6.369, 4.441, 22.998], [8.069, 7.855, 17.229], [9.84, 8.021, 19.282], [6.38, 9.286, 17.511], [2.864, -0.809, 22.999], [4.681, 5.203, 17.316], [8.118, 4.12, 21.183], [1.121, 6.842, 20.981], [6.365, 1.634, 22.949], [9.866, 3.005, 21.479], [6.405, 0.205, 19.013], [4.613, 7.895, 17.249], [0.974, 1.944, 15.302], [8.204, -0.114, 17.235], [2.794, 0.177, 18.956], [4.942, 7.432, 13.714], [8.049, 5.171, 17.354], [6.461, 6.234, 15.626], [9.999, 3.998, 15.502], [7.061, 4.427, 13.472], [8.467, 6.031, 12.376], [1.154, 5.844, 15.081], [9.136, 9.67, 13.421], [1.348, 0.031, 13.241], [7.39, 2.791, 12.224], [8.142, 3.197, 15.068], [1.12, 5.26, 17.304], [4.668, 2.594, 14.781], [10.268, 7.882, 12.104]]}, "run_times": ["melt and quench of 2 cells with the learned potential PET-MAD, 64 runs (161 atoms): 3,834 to 8,552 s each on 4 vCPUs (AMD EPYC).", "r²SCAN relaxation, 128 runs (161 atoms): 103 to 1,333 s each on 16 vCPUs (AMD EPYC, Intel Xeon).", "HSE06 single point, 4 runs (161 atoms): 414 to 574 s each on 16 vCPUs (AMD EPYC)."]}